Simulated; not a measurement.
{"material": "Ni(111) on BeO(11−20) (wurtzite structure)", "family": "metal films on oxides and halides", "design": {"metal": "Ni(111)", "substrate": "BeO(11-20)"}, "interface": "Ni(111) on BeO(11−20) (wurtzite structure)", "metal_structure": "fcc", "model": "A clean film on a clean face, at 0 K. It is strained to a common cell with at least six of its atoms to a layer, and never to a smaller one or a multiple of that, even where the two lattices match, so it usually meets the face at many different sites. The work of adhesion is the work to part them, or twice the metal's surface energy if that is less. The contact angle follows from it by the Young–Dupré equation.", "method": "r²SCAN+rVV10 with PAW at 450 eV, in the DFT code. The learned potential PET-MAD searched for the face's reconstruction and the film's placing, and DFT relaxed the lowest that it found, with the ceramic's lower half held and the film's outer layers rigid. There is no dipole correction. Each material's crystal and surface energy, and an insulator's band edges, were calculated once beforehand, and aren't among this design's timed runs.", "check_against_measurements": {"summary": "The work of adhesion was compared with published wetting, mostly read at second hand (Harding 1970, Ogino 1973, Li 1992, Gladkikh 2015, and others). Nearly all is of liquid drops, whose works were divided by 0.78, the median ratio of the liquids' measured tensions to the calculated surface energies. On 46 pairs, changes were 0.73 J/m² off, against 0.84 for predicting none, but changes of substrate alone were no better than predicting none, and Fe, Co and Ni on silica came out about 1 J/m² too low. So the least change is supported only for a change of metal. A single contact angle, fitted to all pairs, does better, at 0.60. Pairs that reacted in the laboratory were left out, though some are allowed here, such as Ti on MgO. The angle was not scored, and the height and the barrier are unchecked. Three pairs that were found later, on Y₂O₃ and BaTiO₃, were missed by 0.4 to 0.6 J/m², and leave those figures nearly as they are. Only 16 of the listed crystals were compared, so the rest are unchecked, as are films of Sb, Bi and compounds.", "properties": {"work of adhesion": {"bar": "missed, with an error in a change of 0.73 J/m² where at most 0.45 was allowed, and 73% of signs right where 80% were needed", "least_change_taken_as_resolved": "0.8 J/m²"}}, "failed": {"a work of adhesion's change between two substrates": "an error in a change of 0.68 J/m², against a bar of 0.45 and 0.60 for predicting no change"}}, "warnings": ["The pair was screened for reactions by a potential with no spin, which can miss this metal's."], "work_of_adhesion_J_per_m2": 0.9, "work_to_part_J_per_m2": 0.9, "work_to_part_before_sides_relax_J_per_m2": 1.34, "work_to_part_by_PET_MAD_J_per_m2": 0.68, "given_back_as_sides_relax_J_per_m2": {"film": 0.16, "ceramic": 0.28}, "contact_angle_degrees": 129, "metal_surface_energy_J_per_m2": 2.47, "ceramic_surface_energy_mean_of_both_faces_J_per_m2": 1.84, "first_layer_above_highest_ceramic_atom_angstrom": 2.08, "first_layer_to_nearest_ceramic_atom": {"Ni–Be": {"least_angstrom": 2.31, "mean_angstrom": 2.52, "film_atoms": 15, "film_atoms_near_the_least": 12, "near_means_within_angstrom": 0.35}, "Ni–O": {"least_angstrom": 2.04, "mean_angstrom": 2.47, "film_atoms": 15, "film_atoms_near_the_least": 8, "near_means_within_angstrom": 0.35}}, "in_the_top_angstrom_of_a_cell_of_the_bare_face": "2 O and 2 Be", "area_angstrom2": 81.2, "film_principal_strains": [0.0591, -0.0176], "angle_as_laid_between_film_shortest_in_plane_bond_and_face_shortest_repeat_degrees": 14.9, "k_mesh": [3, 3, 1], "electron_barrier_with_HSE06_edges_eV": 5.15, "ceramic_HSE06_gap_on_its_mesh_eV": 9.63, "barrier_range_over_the_middle_atoms_eV": 0.27, "barrier_definition": "The bulk's HSE06 conduction edge, lined up on the electrostatic potential at the slab's middle atoms, less the slab's r²SCAN+rVV10 Fermi level. The range is the span of those atoms' line-ups. That span is between single sites of a thin, relaxed slab, and isn't the mean's error. In 173 test designs the innermost atoms alone moved the mean by at most about 0.25 eV.", "bulk_HSE06_and_r2SCAN_edges_seconds_on_16_CPUs": 11, "structure_relaxed_by_PET_MAD": {"cell_angstrom": [[0.0, 8.725, 0.0], [-9.307, 0.0, 0.0], [0.0, 0.0, 26.972]], "elements": ["Be", "Be", "Be", "Be", "O", "O", "O", "O", "Be", "Be", "Be", "Be", "O", "O", "O", "O", "Be", "Be", "Be", "Be", "Be", "Be", "Be", "Be", "O", "O", "O", "O", "O", "O", "O", "O", "Be", "Be", "Be", "Be", "O", "O", "O", "O", "Be", "Be", "Be", "Be", "O", "O", "O", "O", "Be", "Be", "Be", "Be", "Be", "Be", "Be", "Be", "O", "O", "O", "O", "O", "O", "O", "O", "Be", "Be", "Be", "Be", "Be", "Be", "Be", "Be", "O", "O", "O", "O", "O", "O", "O", "O", "Be", "Be", "Be", "Be", "O", "O", "O", "O", "Be", "Be", "Be", "Be", "O", "O", "O", "O", "Be", "Be", "Be", "Be", "Be", "Be", "Be", "Be", "O", "O", "O", "O", "O", "O", "O", "O", "Ni", "Ni", "Ni", "Ni", "Ni", "Ni", "Ni", "Ni", "Ni", "Ni", "Ni", "Ni", "Ni", "Ni", "Ni", "Ni", "Ni", "Ni", "Ni", "Ni", "Ni", "Ni", "Ni", "Ni", "Ni", "Ni", "Ni", "Ni", "Ni", "Ni", "Ni", "Ni", "Ni", "Ni", "Ni", "Ni", "Ni", "Ni", "Ni", "Ni", "Ni", "Ni", "Ni", "Ni", "Ni", "Ni", "Ni", "Ni", "Ni", "Ni", "Ni", "Ni", "Ni", "Ni", "Ni", "Ni", "Ni", "Ni", "Ni", "Ni"], "positions_angstrom": [[-1.718, 2.07, 5.68], [-6.371, 2.07, 5.68], [-1.718, 6.433, 5.68], [-6.371, 6.433, 5.68], [-1.571, 0.567, 5.5], [-6.225, 0.567, 5.5], [-1.571, 4.93, 5.5], [-6.225, 4.93, 5.5], [-2.934, 4.251, 5.682], [-7.588, 4.251, 5.682], [-2.934, 8.614, 5.682], [-7.588, 8.614, 5.682], [-3.082, 2.748, 5.502], [-7.736, 2.748, 5.502], [-3.082, 7.111, 5.502], [-7.736, 7.111, 5.502], [-0.76, 4.362, 6.768], [-5.413, 4.362, 6.768], [-0.76, -0.0, 6.768], [-5.413, -0.0, 6.768], [-3.893, 2.181, 6.768], [-8.547, 2.181, 6.768], [-3.893, 6.543, 6.768], [-8.547, 6.543, 6.768], [-0.779, 2.714, 6.8], [-5.433, 2.714, 6.8], [-0.779, 7.076, 6.8], [-5.433, 7.076, 6.8], [-3.874, 0.533, 6.801], [-8.527, 0.533, 6.801], [-3.874, 4.895, 6.801], [-8.527, 4.895, 6.801], [-1.554, 2.173, 8.177], [-6.208, 2.173, 8.177], [-1.554, 6.536, 8.177], [-6.208, 6.536, 8.177], [-1.545, 0.528, 8.163], [-6.198, 0.528, 8.163], [-1.545, 4.89, 8.163], [-6.198, 4.89, 8.163], [-3.098, 4.354, 8.178], [-7.752, 4.354, 8.178], [-3.098, 8.717, 8.178], [-7.752, 8.717, 8.178], [-3.108, 2.708, 8.164], [-7.762, 2.708, 8.164], [-3.108, 7.071, 8.164], [-7.762, 7.071, 8.164], [-0.776, 4.357, 9.509], [-5.429, 4.357, 9.509], [-0.776, 8.72, 9.509], [-5.429, 8.72, 9.509], [-3.878, 2.176, 9.509], [-8.531, 2.176, 9.509], [-3.878, 6.538, 9.509], [-8.531, 6.538, 9.509], [-0.776, 2.71, 9.509], [-5.429, 2.71, 9.509], [-0.776, 7.072, 9.509], [-5.429, 7.072, 9.509], [-3.878, 0.528, 9.509], [-8.531, 0.528, 9.509], [-3.878, 4.891, 9.509], [-8.531, 4.891, 9.509], [-3.092, 4.355, 10.825], [-7.746, 4.346, 10.831], [-3.107, 8.727, 10.841], [-7.761, 8.716, 10.836], [-1.551, 2.178, 10.836], [-6.202, 2.166, 10.835], [-1.559, 6.543, 10.831], [-6.212, 6.531, 10.83], [-3.1, 2.712, 10.871], [-7.753, 2.704, 10.87], [-3.109, 7.084, 10.864], [-7.763, 7.072, 10.864], [-1.558, 0.54, 10.86], [-6.208, 0.524, 10.866], [-1.541, 4.896, 10.866], [-6.199, 4.887, 10.864], [-3.877, 2.187, 12.232], [-8.533, 2.167, 12.222], [-3.902, 6.542, 12.197], [-8.562, 6.527, 12.194], [-3.904, 0.54, 12.238], [-8.564, 0.536, 12.222], [-3.876, 4.916, 12.187], [-8.512, 4.89, 12.218], [-0.736, 4.365, 12.208], [-5.398, 4.342, 12.2], [-0.795, 8.739, 12.212], [-5.433, 8.699, 12.213], [-0.752, 2.731, 12.225], [-5.407, 2.704, 12.22], [-0.781, 7.104, 12.204], [-5.441, 7.068, 12.217], [-2.987, 4.391, 13.388], [-7.644, 4.284, 13.433], [-3.059, 8.658, 13.461], [-7.734, 8.642, 13.432], [-1.629, 2.159, 13.434], [-6.248, 2.085, 13.435], [-1.631, 6.534, 13.423], [-6.3, 6.465, 13.424], [-3.05, 2.84, 13.514], [-7.686, 2.726, 13.507], [-3.117, 7.073, 13.524], [-7.771, 7.072, 13.495], [-1.637, 0.597, 13.498], [-6.278, 0.516, 13.491], [-1.527, 4.981, 13.489], [-6.178, 4.894, 13.517], [-9.098, 9.42, 15.616], [-8.419, 7.102, 15.392], [-7.992, 13.539, 15.731], [-7.399, 11.256, 15.498], [-11.553, 9.903, 15.595], [-10.9, 7.646, 15.648], [-10.382, 5.278, 15.42], [-9.807, 11.705, 15.66], [-14.147, 10.646, 15.62], [-13.449, 8.332, 15.664], [-12.861, 6.033, 15.46], [-12.343, 12.21, 15.502], [-6.53, 8.95, 15.48], [-15.284, 6.637, 15.725], [-14.819, 13.05, 15.401], [-8.63, 10.809, 17.544], [-7.97, 8.478, 17.464], [-7.385, 6.17, 17.563], [-6.767, 12.567, 17.522], [-11.162, 11.381, 17.536], [-10.469, 9.052, 17.567], [-9.798, 6.705, 17.444], [-9.324, 13.117, 17.561], [-13.645, 12.023, 17.491], [-12.974, 9.687, 17.542], [-12.338, 7.326, 17.539], [-11.759, 13.714, 17.434], [-15.501, 10.266, 17.518], [-14.838, 7.961, 17.577], [-14.178, 5.594, 17.5], [-8.152, 12.193, 19.471], [-7.531, 9.867, 19.471], [-6.911, 7.54, 19.471], [-6.29, 5.213, 19.471], [-10.633, 12.775, 19.471], [-10.013, 10.448, 19.471], [-9.392, 8.122, 19.471], [-8.772, 5.795, 19.471], [-13.115, 13.356, 19.471], [-12.495, 11.03, 19.471], [-11.874, 8.703, 19.471], [-11.254, 6.377, 19.471], [-14.977, 11.612, 19.471], [-14.356, 9.285, 19.471], [-13.736, 6.958, 19.471], [-8.979, 9.479, 21.472], [-8.358, 7.152, 21.472], [-7.738, 13.55, 21.472], [-7.118, 11.224, 21.472], [-11.461, 10.06, 21.472], [-10.84, 7.734, 21.472], [-10.22, 5.407, 21.472], [-9.599, 11.806, 21.472], [-13.942, 10.642, 21.472], [-13.322, 8.316, 21.472], [-12.702, 5.989, 21.472], [-12.081, 12.387, 21.472], [-6.497, 8.897, 21.472], [-15.183, 6.57, 21.472], [-14.563, 12.969, 21.472]]}, "structure_relaxed_by_DFT": {"cell_angstrom": [[0.0, 8.725, 0.0], [-9.307, 0.0, 0.0], [0.0, 0.0, 26.972]], "elements": ["Be", "Be", "Be", "Be", "O", "O", "O", "O", "Be", "Be", "Be", "Be", "O", "O", "O", "O", "Be", "Be", "Be", "Be", "Be", "Be", "Be", "Be", "O", "O", "O", "O", "O", "O", "O", "O", "Be", "Be", "Be", "Be", "O", "O", "O", "O", "Be", "Be", "Be", "Be", "O", "O", "O", "O", "Be", "Be", "Be", "Be", "Be", "Be", "Be", "Be", "O", "O", "O", "O", "O", "O", "O", "O", "Be", "Be", "Be", "Be", "Be", "Be", "Be", "Be", "O", "O", "O", "O", "O", "O", "O", "O", "Be", "Be", "Be", "Be", "O", "O", "O", "O", "Be", "Be", "Be", "Be", "O", "O", "O", "O", "Be", "Be", "Be", "Be", "Be", "Be", "Be", "Be", "O", "O", "O", "O", "O", "O", "O", "O", "Ni", "Ni", "Ni", "Ni", "Ni", "Ni", "Ni", "Ni", "Ni", "Ni", "Ni", "Ni", "Ni", "Ni", "Ni", "Ni", "Ni", "Ni", "Ni", "Ni", "Ni", "Ni", "Ni", "Ni", "Ni", "Ni", "Ni", "Ni", "Ni", "Ni", "Ni", "Ni", "Ni", "Ni", "Ni", "Ni", "Ni", "Ni", "Ni", "Ni", "Ni", "Ni", "Ni", "Ni", "Ni", "Ni", "Ni", "Ni", "Ni", "Ni", "Ni", "Ni", "Ni", "Ni", "Ni", "Ni", "Ni", "Ni", "Ni", "Ni"], "positions_angstrom": [[-1.718, 2.07, 5.68], [-6.371, 2.07, 5.68], [-1.718, 6.433, 5.68], [-6.371, 6.433, 5.68], [-1.571, 0.567, 5.5], [-6.225, 0.567, 5.5], [-1.571, 4.93, 5.5], [-6.225, 4.93, 5.5], [-2.934, 4.251, 5.682], [-7.588, 4.251, 5.682], [-2.934, 8.614, 5.682], [-7.588, 8.614, 5.682], [-3.082, 2.748, 5.502], [-7.736, 2.748, 5.502], [-3.082, 7.111, 5.502], [-7.736, 7.111, 5.502], [-0.76, 4.362, 6.768], [-5.413, 4.362, 6.768], [-0.76, 0.0, 6.768], [-5.413, 0.0, 6.768], [-3.893, 2.181, 6.768], [-8.547, 2.181, 6.768], [-3.893, 6.543, 6.768], [-8.547, 6.543, 6.768], [-0.779, 2.714, 6.8], [-5.433, 2.714, 6.8], [-0.779, 7.076, 6.8], [-5.433, 7.076, 6.8], [-3.874, 0.533, 6.801], [-8.527, 0.533, 6.801], [-3.874, 4.895, 6.801], [-8.527, 4.895, 6.801], [-1.554, 2.173, 8.177], [-6.208, 2.173, 8.177], [-1.554, 6.536, 8.177], [-6.208, 6.536, 8.177], [-1.545, 0.528, 8.163], [-6.198, 0.528, 8.163], [-1.545, 4.89, 8.163], [-6.198, 4.89, 8.163], [-3.098, 4.354, 8.178], [-7.752, 4.354, 8.178], [-3.098, 8.717, 8.178], [-7.752, 8.717, 8.178], [-3.108, 2.708, 8.164], [-7.762, 2.708, 8.164], [-3.108, 7.071, 8.164], [-7.762, 7.071, 8.164], [-0.776, 4.357, 9.509], [-5.429, 4.357, 9.509], [-0.776, 8.72, 9.509], [-5.429, 8.72, 9.509], [-3.878, 2.176, 9.509], [-8.531, 2.176, 9.509], [-3.878, 6.538, 9.509], [-8.531, 6.538, 9.509], [-0.776, 2.71, 9.509], [-5.429, 2.71, 9.509], [-0.776, 7.072, 9.509], [-5.429, 7.072, 9.509], [-3.878, 0.528, 9.509], [-8.531, 0.528, 9.509], [-3.878, 4.891, 9.509], [-8.531, 4.891, 9.509], [-3.093, 4.358, 10.838], [-7.748, 4.349, 10.846], [-3.108, 8.729, 10.854], [-7.762, 8.717, 10.849], [-1.549, 2.181, 10.852], [-6.201, 2.168, 10.849], [-1.559, 6.547, 10.845], [-6.212, 6.533, 10.846], [-3.099, 2.711, 10.858], [-7.753, 2.702, 10.856], [-3.11, 7.082, 10.851], [-7.764, 7.069, 10.85], [-1.557, 0.538, 10.852], [-6.208, 0.522, 10.854], [-1.542, 4.896, 10.851], [-6.2, 4.884, 10.852], [-3.871, 2.191, 12.24], [-8.528, 2.169, 12.231], [-3.901, 6.546, 12.206], [-8.557, 6.527, 12.203], [-3.904, 0.539, 12.227], [-8.565, 0.534, 12.214], [-3.881, 4.915, 12.181], [-8.515, 4.887, 12.211], [-0.74, 4.366, 12.212], [-5.408, 4.345, 12.211], [-0.797, 8.743, 12.227], [-5.437, 8.7, 12.223], [-0.75, 2.728, 12.219], [-5.404, 2.702, 12.21], [-0.78, 7.104, 12.199], [-5.44, 7.065, 12.212], [-3.001, 4.389, 13.393], [-7.66, 4.285, 13.455], [-3.069, 8.668, 13.467], [-7.734, 8.644, 13.436], [-1.612, 2.174, 13.459], [-6.242, 2.089, 13.44], [-1.623, 6.533, 13.43], [-6.288, 6.465, 13.453], [-3.039, 2.84, 13.488], [-7.675, 2.723, 13.481], [-3.101, 7.088, 13.494], [-7.757, 7.076, 13.466], [-1.649, 0.608, 13.487], [-6.282, 0.521, 13.472], [-1.543, 4.982, 13.456], [-6.194, 4.889, 13.5], [-9.08, 9.406, 15.618], [-8.408, 7.092, 15.401], [-7.96, 13.523, 15.748], [-7.342, 11.23, 15.526], [-11.541, 9.902, 15.611], [-10.866, 7.632, 15.651], [-10.35, 5.279, 15.434], [-9.772, 11.705, 15.664], [-14.11, 10.622, 15.628], [-13.457, 8.297, 15.675], [-12.833, 5.992, 15.503], [-12.285, 12.219, 15.527], [-6.526, 8.911, 15.501], [-15.273, 6.587, 15.757], [-14.759, 13.006, 15.413], [-8.622, 10.801, 17.572], [-7.985, 8.482, 17.497], [-7.393, 6.165, 17.593], [-6.751, 12.573, 17.54], [-11.127, 11.374, 17.555], [-10.462, 9.04, 17.603], [-9.827, 6.705, 17.486], [-9.296, 13.116, 17.59], [-13.632, 11.991, 17.519], [-12.968, 9.656, 17.558], [-12.319, 7.321, 17.573], [-11.754, 13.702, 17.478], [-15.474, 10.255, 17.532], [-14.843, 7.926, 17.609], [-14.168, 5.58, 17.541], [-8.148, 12.183, 19.522], [-7.528, 9.856, 19.522], [-6.907, 7.53, 19.522], [-6.287, 5.203, 19.522], [-10.63, 12.765, 19.522], [-10.01, 10.438, 19.522], [-9.389, 8.111, 19.522], [-8.769, 5.785, 19.522], [-13.112, 13.346, 19.522], [-12.491, 11.02, 19.522], [-11.871, 8.693, 19.522], [-11.25, 6.366, 19.522], [-14.973, 11.601, 19.522], [-14.353, 9.275, 19.522], [-13.732, 6.948, 19.522], [-8.976, 9.469, 21.524], [-8.355, 7.142, 21.524], [-7.735, 13.54, 21.524], [-7.114, 11.214, 21.524], [-11.457, 10.05, 21.524], [-10.837, 7.724, 21.524], [-10.216, 5.397, 21.524], [-9.596, 11.795, 21.524], [-13.939, 10.632, 21.524], [-13.319, 8.305, 21.524], [-12.698, 5.979, 21.524], [-12.078, 12.377, 21.524], [-6.494, 8.887, 21.524], [-15.18, 6.56, 21.524], [-14.56, 12.959, 21.524]]}, "run_times": ["search of a film's placings with PET-MAD (172 atoms): 220 s on 16 vCPUs (AMD EPYC).", "r²SCAN+rVV10 relaxation of a slab (172 atoms): 620 s on 60 vCPUs (Intel Xeon).", "r²SCAN+rVV10 relaxation of a slab, 4 runs (60 to 112 atoms): 39 to 843 s each on 16 vCPUs (AMD EPYC, Intel Xeon).", "r²SCAN+rVV10 levels of a slab (172 atoms): 206 s on 60 vCPUs (Intel Xeon)."]}